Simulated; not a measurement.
{"formula": "KClO3", "space_group": "P2_1/m", "property": "relaxed structure and ground state", "method": {"name": "r²SCAN", "program": "ABINIT 10.8.3", "in_general": "The crystal is relaxed with density functional theory in ABINIT, a plane-wave PAW code, using r²SCAN, a meta-GGA functional, with spin. DFT starts from a learned potential's guess (PET-MAD or PET-OMat) where that lies near the starting structure, and from the starting structure too where the guess goes far. A few collinear magnetic orders are tried wherever a moment survives, and the relaxation keeps the starting symmetry unless such an order lowers it. All this is at 0 K, for perfectly ordered crystals, without zero-point energy, spin–orbit coupling, a Hubbard U or long-range dispersion forces. ABINIT's PAW files are the JTH set, which was made with PBE.", "caveats": ["With this program's PAW files, the formation energies of some oxides, nitrides and fluorides lay 0.04 to 0.07 eV per atom from another program's in tests."]}, "values": {"volume_Å3_per_atom": 17.11, "density_g_per_cm3": 2.38, "formation_energy_eV_per_atom": -0.761, "band_gap_eV": 5.9, "least_direct_gap_eV": 5.9, "magnetic_order": "none"}, "structure": {"cell": {"a": 4.661, "b": 5.58, "c": 6.916, "beta": 107.95}, "sites": [["K", "2e", 0.1478, 0.25, 0.29], ["Cl", "2e", 0.4469, 0.25, 0.8258], ["O", "2e", 0.784, 0.25, 0.8814], ["O", "4f", 0.3386, 0.0345, 0.6945]], "relaxed_in": "r²SCAN", "starting_structure": "a measured one from the Crystallography Open Database", "before_relaxation": {"space_group": "P2_1/m", "cell": {"a": 4.63, "b": 5.568, "c": 6.968, "beta": 108.37}, "sites": [["K", "2e", 0.1469, 0.25, 0.2914], ["Cl", "2e", 0.4465, 0.25, 0.8255], ["O", "2e", 0.7844, 0.25, 0.8835], ["O", "4f", 0.3399, 0.0361, 0.6943]]}}, "measured": ["Measured at an unlisted temperature: a = 4.630 Å, b = 5.568 Å, c = 6.968 Å and β = 108.37° (Acta Crystallographica B 37, 913, 1981; COD 2106873). The relaxed volume is 0.4% larger. In the measured cell, the relaxed fractional coordinates put every atom within 0.02 Å of its measured place."], "notes_on_the_results": {"notes": ["Relaxed KClO₃: space group P2_1/m, 10 atoms in the primitive cell, 17.11 Å³ per atom, 2.38 g/cm³", "Neighbours: K has 9 O at 2.80 to 3.09 Å. Cl has 3 O at 1.50 Å. O1 has 1 Cl at 1.50 Å and 3 K (1 at 2.81 and 2 at 3.09 Å). O2 has 1 Cl at 1.50 Å and 3 K (1 at 2.80, 1 at 2.85 and 1 at 2.92 Å).", "Formation energy: −0.761 eV per atom, from bcc K (space group Im-3m), Cl₂ molecules and O₂ molecules.", "Magnetism: no moments survive from a start with parallel spins.", "Band gap (r²SCAN): 5.90 eV, direct, at a point near k = (0.5, 0.28, −0.49). Here k is in the reciprocal axes of the conventional cell."]}, "run_times": {"this_calculation": ["ABINIT, r²SCAN single point, 2 runs (10 atoms): 1.9 min (36 k-points, spin-polarised, light settings) and 2.8 min (144 k-points) on 16 vCPUs (AMD EPYC).", "The learned potential PET-OMat, finite-difference Hessian to precondition DFT's relaxation (10 atoms): 15 s on 4 vCPUs (AMD EPYC).", "ABINIT, r²SCAN relaxation (10 atoms, 36 k-points, 5 steps): 4.8 min on 16 vCPUs (AMD EPYC).", "ABINIT, r²SCAN single point with band energies (10 atoms, 60 k-points, bands at 196 k-points): 5.1 min on 16 vCPUs (AMD EPYC).", "Together these used 3.9 vCPU-hours."]}}